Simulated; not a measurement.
{"formula": "CrW2Se2S4", "space_group": "R3m", "property": "lattice thermal conductivity", "of": {"temperature_K": 600}, "method": {"name": "the phonons' Boltzmann equation with three-phonon, four-phonon and isotope scattering but none by spins, and wave-like tunnelling between branches, on forces from r²SCAN+rVV10", "program": "The DFT code, phono3py 4.13 and FourPhonon 1.3, with our own scripts for the force constants", "known_error": "Our test against measurement left out runs that failed such a check."}, "notes": ["The crystal is taken as perfectly ordered, and any mixing of its elements on one kind of site, as in a solid solution, would usually lower the conductivity, and greatly if their masses differ widely.", "An element's sites are numbered in the order in which the structure lists them.", "Wavevectors q are in the reciprocal axes of the conventional cell.", "The values leave out spin–orbit coupling.", "The remaining notes are on the crystal's structure and ground state.", "r²SCAN+rVV10 can choose the wrong magnetic order, or give one to a crystal that really has none."], "caution": "Some of these results are doubtful; see the notes after them.", "values": {"conductivity_W_per_m_K": null}, "structure": {"cell": {"a": 3.199, "c": 56.987}, "sites": [["Cr", "3a", 0, 0, 0], ["W", "3a", 0, 0, 0.2213], ["W", "3a", 0, 0, 0.4454], ["Se", "3a", 0, 0, 0.3053], ["Se", "3a", 0, 0, 0.3614], ["S", "3a", 0, 0, 0.0848], ["S", "3a", 0, 0, 0.1393], ["S", "3a", 0, 0, 0.5273], ["S", "3a", 0, 0, 0.5818]], "relaxed_in": "r²SCAN+rVV10", "starting_structure": "a calculated one from the Alexandria database"}, "ground_state": {"method": "r²SCAN+rVV10", "program": "dft", "energy_above_hull_meV_per_atom": 59, "magnetic_order": "antiferromagnetic"}, "notes_on_the_results": {"notes": ["The conductivity isn't settled, since the mesh of phonons is too coarse for it.", "The solution itself came to 36.8 W/(m K), as a mean over directions. That and the figures below may be far off, and count as no values. The force constants were fitted to the forces in 40 randomly displaced supercells, without the long-range forces of Born charges, for which the crystal's gap in r²SCAN+rVV10 is too narrow.", "By direction, the solution came to 54.6 W/(m K) in the plane of a and b, and 1.00 along c. These values by direction aren't settled, since the mesh of phonons is too coarse for them.", "The forces are those of the antiferromagnetic state that was calculated, at 0 K. Its spins then have less symmetry than the crystal, so the fit averages the force constants over their domains, and misses the harmonic forces by 2.4%. Heat that the spins carry is left out, and so is their scattering of phonons. That scattering would lower the lattice's part, above all where the spins are disordered. In our test at 300 K, MnF₂, MnO and MnTe, and NiO and Fe₂O₃ with a U, came out at 0.7 to 1.4 times their measured conductivities, but Cr₂O₃ at 3.4 times.", "The heat capacity is 2.14 MJ/(m³ K). In displacements as large as classical thermal motion's, the cubic forces are 17% of the harmonic ones. The strongest bonds set that figure, which says little of a loosely held atom. Over all the modes, most of which carry little heat, the phonons' widths are on average 0.7% of their frequencies. Four-phonon collisions make 10% of the scattering of those that carry the heat.", "Half of the heat is carried by phonons below 99 cm⁻¹, and nine tenths below 135, in a spectrum that reaches 433 and whose widest gap runs from 199 to 290. Half is carried by free paths of over 130 nm, in modes that hold 4.5% of the heat capacity. Half is carried by phonons that are faster than 2.8 km/s, and half by those that live longer than 27 ps. These medians follow whichever modes still carry the heat, so more scattering can raise them.", "By frequency, 54% of the heat is carried below 100 cm⁻¹, and from there, in steps of 20 cm⁻¹, the shares are 15, 22 and 5%, with 4% above 160. By branch, counted from the lowest at each wavevector, the first 6 carry 7, 6, 10, 8, 13 and 14%, and the other 21 together 42%.", "These are the 8 modes with the largest shares of the heat on this mesh of 1,089 wavevectors, each with its number of equivalent wavevectors, its frequency, speed and lifetime, and their joint share: branch 8 at q = (1/11, 1/11, 1/3), ×12, 99 cm⁻¹, 4.2 km/s, 47 ps, 1.0%; branch 8 at q = (1/11, 1/11, 2/3), ×12, 99 cm⁻¹, 4.2 km/s, 47 ps, 1.0%; branch 8 at q = (1/11, 1/11, 1), ×12, 99 cm⁻¹, 4.2 km/s, 46 ps, 1.0%; branch 8 at q = (1/11, 1/11, 4/3), ×12, 99 cm⁻¹, 4.2 km/s, 46 ps, 1.0%; branch 9 at q = (1/11, 1/11, 1/3), ×12, 99 cm⁻¹, 4.1 km/s, 46 ps, 0.9%; branch 9 at q = (1/11, 1/11, 2/3), ×12, 99 cm⁻¹, 4.1 km/s, 46 ps, 0.9%; branch 9 at q = (1/11, 1/11, 4/3), ×12, 99 cm⁻¹, 4.1 km/s, 45 ps, 0.9%; branch 9 at q = (1/11, 1/11, 1), ×12, 99 cm⁻¹, 4.1 km/s, 45 ps, 0.9%. The modes nearest Γ also stand for the longer waves that the mesh misses, so their shares, and those of the lowest frequencies, depend on the mesh.", "It would be 21% higher without four-phonon scattering, 10% higher with one isotope of each element, and 31% lower by relaxation times, which treat every collision as resisting the flow. The rise without four-phonon scattering is more than those collisions' share suggests, partly since it rests on modes with little other scattering, which are sampled coarsely. Tunnelling between modes gives under 0.5% of it. Our own correction for the longest sound waves, which phono3py's mesh samples poorly, gives 4% of the conductivity. In grains of 100 nm, whose walls scatter every phonon, it is 16.9 W/(m K), or 46% as much. Of the heat in those grains, tunnelling aside, half is carried below 99 cm⁻¹ and nine tenths below 147, and the lowest three branches carry 27%.", "By the fitted force constants, the lowest optical mode at Γ is 20 cm⁻¹, moving the atoms mostly perpendicular to c, with 40% of its kinetic energy on Se (20% on Se2 and 20% on Se1), 35% on W (35% on W1), 13% on Cr and 12% on S; and the lowest mode of the waves that double the cell, at q = (0, 0, 3/2), is 10 cm⁻¹, moving the atoms mostly perpendicular to c, with 64% of its kinetic energy on W (48% on W1 and 16% on W2), 22% on S and 10% on Se. Under 40 cm⁻¹ the fit can be off by tens of cm⁻¹, and can hide a weak instability. A mode can be low because its atoms are heavy, so these shares needn't show which atom is held most loosely.", "In its harmonic spectrum, by frozen waves, a mode at Γ or on the zone's boundary is too soft, beside the calculation's noise, to be sure of its frequency or that it's real.", "The remaining notes are on the crystal's structure and ground state.", "The crystal's relaxation began in space group P3m1 with 9 atoms in the primitive cell, and didn't keep that symmetry.", "Calculated moments can open a gap as narrow as this crystal's in one that is really a metal, as r²SCAN's do in TaSe₂, though a real gap may also be wider."]}, "run_times": {"this_property": ["Drawing of randomly displaced supercells: 2 s on 4 vCPUs (Intel Xeon).", "r²SCAN+rVV10 single point, 42 runs (spin-polarised): from 2.3 min (108 atoms, 12 k-points) to 9.9 min (180 atoms, 12 k-points) on 16 vCPUs, summing to 3.3 h.", "r²SCAN+rVV10 single point, 2 runs (180 atoms, 24 k-points, spin-polarised): 8.4 to 9.5 min each on 32 vCPUs (Intel Xeon).", "phono3py and FourPhonon, phonon Boltzmann transport with three-phonon scattering and randomly sampled four-phonon processes, after a fit of force constants to given forces (9 atoms, 1,089 three-phonon q-points): 4.1 min on 16 vCPUs (AMD EPYC).", "Together these used 64 vCPU-hours."]}}